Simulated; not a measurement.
{"formula": "Y5RhS4", "space_group": "I4/mmm", "property": "relaxed structure and formation energy", "method": {"name": "r²SCAN", "program": "dft", "known_error": "On compounds other than oxides and halides in our tests, it missed measured formation enthalpies by 0.06 eV per atom and volumes by 1.6% on average. Its competing phases and elements may have used any of our builds. Put on one zero, their energies agreed within 0.13 meV per atom in nine of ten, but about one magnetic run in fifty ended in another state."}, "notes": ["A learned potential took the relaxation's first steps, and DFT finished it. No distortion of lower symmetry was looked for, except any that an order of spins or orbitals brings, so the crystal may be unstable against one.", "The hull is built from a list of measured and predicted phases of these elements, in the same method. Most of those were relaxed by a learned potential and then loosely by DFT, which in a few left the potential's cell as it was.", "In our tests the cohesive energies of 22 transition metals missed by 0.4 eV per atom on average, and a compound carries its elements' errors in proportion.", "The states at the Fermi level are averaged over about 0.1 eV.", "A label such as Y1 counts that element's sites, in the structure's order.", "The formation energy is relative to hcp Y (ferromagnetic in r²SCAN, unlike the real metal; the moments lower that metal by about 40 meV per Y atom), fcc Rh and orthorhombic S₈.", "Our list of phases has no other structure of this formula, so none was compared."], "structure": {"cell": {"a": 3.926, "c": 28.065}, "sites": [["Y", "2a", 0, 0, 0], ["Y", "4e", 0, 0, 0.2031], ["Y", "4e", 0, 0, 0.4017], ["Rh", "2b", 0, 0, 0.5], ["S", "4e", 0, 0, 0.104], ["S", "4e", 0, 0, 0.302]], "relaxed_in": "r²SCAN", "before_relaxation": {"source": "a calculated one from the Alexandria database", "space_group": "I4/mmm", "cell": {"a": 3.947, "c": 28.046}, "sites": [["Y", "2a", 0, 0, 0], ["Y", "4e", 0, 0, 0.2028], ["Y", "4e", 0, 0, 0.4011], ["Rh", "2b", 0, 0, 0.5], ["S", "4e", 0, 0, 0.1036], ["S", "4e", 0, 0, 0.3018]]}}, "values": {"formation_energy_eV_per_atom": -1.948, "energy_above_hull_meV_per_atom": 38, "cohesive_energy_eV_per_atom": 5.73, "band_gap_eV": 0.0, "states_at_fermi_level_per_eV_per_atom": 0.44, "unenhanced_sommerfeld_coefficient_mJ_per_K2_per_mol_of_atoms": 1.03, "density_g_per_cm3": 5.19, "volume_Å3_per_atom": 21.63, "magnetic_order": "none", "dimensions_of_bonding": 3, "is_polar": false, "nearest_neighbours_Å": {"Y–Rh": 2.76, "Y–S": 2.78}, "neighbours": {"Y1": "4 Rh at 2.78 Å and 2 S at 2.92 Å", "Y2": "6 S at 2.78 Å [YS₆ octahedron]", "Y3": "1 Rh at 2.76 Å and 5 S (4 at 2.78 and 1 at 2.80 Å)", "Rh": "6 Y (2 at 2.76 and 4 at 2.78 Å) [octahedron]", "S1": "6 Y (5 at 2.78 and 1 at 2.92 Å)", "S2": "6 Y (5 at 2.78 and 1 at 2.80 Å)"}, "shortest_distances_of_other_pairs_Å": {"Y–Y": 3.83, "Rh–Rh": 3.93}, "lowest_mixture_of_other_formulas": [{"formula": "YS", "space_group": "Fm-3m", "share_of_atoms": 0.8, "formation_energy_eV_per_atom": -2.264, "structure_is_from": "the Materials Project"}, {"formula": "YRh", "space_group": "Pm-3m", "share_of_atoms": 0.2, "formation_energy_eV_per_atom": -0.874, "structure_is_from": "the Materials Project"}], "energy_above_that_mixture_meV_per_atom": 38}, "notes_on_the_results": {"notes": ["Through its 2 S, Y1 shares corners with 10 Y (Y–S–Y 87 to 180°). Through its 6 S, Y2 shares edges with 12 Y, and corners with 6 Y (Y–S–Y 174 to 180°). Through its 5 S, Y3 shares edges with 8 Y, and corners with 9 Y (Y–S–Y 87 to 180°). That count leaves out Rh.", "No lower state came from starting with parallel spins."]}, "run_times": {"relaxation_and_ground_state": ["The learned potential PET-MAD, first guess at the structure, which DFT may not use (10 atoms): 19 s on 4 vCPUs (AMD EPYC).", "r²SCAN single point, 5 runs (10 atoms): from 5 s (243 k-points, light settings) to 13 s (243 k-points, spin-polarised, light settings) on 4 vCPUs (AMD EPYC), summing to 55 s.", "r²SCAN relaxation (10 atoms, 200 k-points, 5 steps): 8 s on 16 vCPUs (AMD EPYC).", "r²SCAN single point with band energies (10 atoms, 200 k-points, bands at 119 k-points): 7 s on 16 vCPUs (AMD EPYC).", "Together these used 8.9 vCPU-minutes."]}}